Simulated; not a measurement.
{"material": "Al0.67Sc0.33N with C on 2.08% of the anion sites and O on 2.08% of the anion sites, stress-free", "wanted": "its permittivity, stiffness and piezoelectric constants", "series": ["Wurtzites with 1 C on anion sites and 1 O on anion sites, in a cell of 48 formula units, stress-free: the host changes", "Al0.67Sc0.33N with n C on anion sites and n O on anion sites, in a cell of 48 formula units, stress-free: the number n changes"], "method": "Plane-wave PAW DFT in our DFT code, at 0 K, in a neutral periodic cell of 48 formula units, Al32Sc16CN46O, with a smooth cutoff centred at 570 eV (510 in HSE06). Structures were searched with the learned potential PET-MAD, and relaxed on the forces of r²SCAN+rVV10. The cations are in one fixed quasi-random arrangement. Vacancies and guest anions are on the lowest sites that a search of the stress-free phase found. The cell's a and c are relaxed, and it keeps its hexagonal shape. Values in r²SCAN, PBEsol, LDA and HSE06 are each relaxed again in that functional, on its own lattice. Gaps are between the last filled and the first empty level on four k-points that include Γ, after a search for lower electronic states. Optical permittivities and Born charges are by perturbation theory, on k-points that our DFT code refines. The ions' harmonic response, the stiffness and the Berry phases are by finite differences on the k-point (¼, ¼, ¼), and in HSE06 on those four points.", "definitions": "Permittivities are relative and at fixed strain, stiffnesses are at fixed field, and piezoelectric constants are the proper ones. All are those of one domain, with no part from moving walls, hopping defects or a change of phase. Axis 3 is c, from a cation to the anion that it bonds along c, and the tensors are averaged about it. d33f = e33/C33 and e31f = e31 − e33·C13/C33 are a clamped film's, kt² = e33²/(e33² + ε₀·ε33·C33), and the sound speed is the longitudinal one at open circuit. The effective polar frequency is that at which one vibration with all the Born charges' strength would give the ions' part of the permittivity. The shifts are means along axis 3, for a field or a strain along it, and linearity is tested only there. Coordinations are Hoppe's effective ones.", "known_errors": ["Mean errors of r²SCAN+rVV10 against measurements at room temperature, with marks that were set beforehand: undoped wurtzites' stiffness, 5% on 15 values (mark 10%); undoped wurtzites' piezoelectric constants, 17% on 6 values (mark 20%); undoped wurtzites' static permittivity, 8% on 5 values (mark 15%); AlScN's stiffness, 5% on 14 values (mark 10%) and 8% on 6 changes with doping (mark 50%); AlScN's piezoelectric constants e, 10% on 11 values (mark 20%) and 22% on 2 changes with doping (mark 50%); AlScN's piezoelectric constants d, 13% on 7 values (mark 30%); d33 in wurtzite alloys other than AlScN, 57% on 4 values (mark 30%), which misses; their gain in d33, 37% on 6 changes with doping (mark 50%); AlN alloys' coupling, 36% on 7 values (mark 30%) and 65% on 2 changes with doping (mark 50%), which misses; AlN alloys' sound speed, 6% on 5 values (mark 7%) and 20% on 3 changes with doping (mark 50%); AlN alloys' static permittivity, 19% on 8 values (mark 20%); wurtzites' optical permittivity, 12% on 11 values (mark 10%) and 37% on 5 changes with doping (mark 50%), which misses.", "For AlN and its alloys alone, the sizes were off by these amounts: static permittivity −35 to +15% (9 values); constants e −13 to +24% (14 values); constants d −22 to +28% (9 values); coupling −4 to +94% (7 values); stiffness −16 to +14% (19 values); optical permittivity −6 to −3% (3 values).", "Most alloys' measured values are films' or resonators', and laboratories differ by up to about half, so that error may not all be the method's. Strained films, GaN's piezoelectric constants and hosts other than AlN, GaN and ZnO weren't checked against measurements.", "Against denser k-meshes, in three alloys, the semilocal permittivities, stiffnesses and e33 moved by 0.2% at most, and the shears' e by under 2%.", "In 8 polar cells VASP, along our DFT code's patterns of shifts, differed on average by 12.6% in the ions' part of ε33, 1.2% in e33 and 0.3% in C33.", "In 12 nitride alloys, the standard deviation between two or three quasi-random arrangements was 0 to 8% in e33, 1 to 12% in d33f and 0 to 5% in ε33."], "phases": {"wurtzite": {"static_permittivity_33": {"r²SCAN+rVV10": 13.5, "r²SCAN": 13.48, "PBEsol": 14.57, "LDA": 14.4, "HSE06": 13.33}, "static_permittivity_11": {"r²SCAN+rVV10": 9.48, "r²SCAN": 9.52, "PBEsol": 10.05, "LDA": 9.87, "HSE06": 9.28}, "optical_permittivity_33": {"r²SCAN+rVV10": 5.3, "r²SCAN": 5.28, "PBEsol": 5.82, "LDA": 5.77, "HSE06": 5.03}, "optical_permittivity_11": {"r²SCAN+rVV10": 5.0, "r²SCAN": 4.98, "PBEsol": 5.43, "LDA": 5.39, "HSE06": 4.76}, "e33_C_per_m2": {"r²SCAN+rVV10": 2.53, "r²SCAN": 2.43, "PBEsol": 2.71, "LDA": 2.87, "HSE06": 2.54}, "e31_C_per_m2": {"r²SCAN+rVV10": -0.75, "r²SCAN": -0.71, "PBEsol": -0.78, "LDA": -0.82, "HSE06": -0.73}, "e15_C_per_m2": {"r²SCAN+rVV10": -0.24, "r²SCAN": -0.23, "PBEsol": -0.25, "LDA": -0.26, "HSE06": -0.23}, "d33_pm_per_V": {"r²SCAN+rVV10": 21.9, "r²SCAN": 20.1, "PBEsol": 29.1, "LDA": 31.8, "HSE06": 22.2}, "d31_pm_per_V": {"r²SCAN+rVV10": -7.8, "r²SCAN": -7.2, "PBEsol": -10.3, "LDA": -11.2, "HSE06": -7.8}, "d15_pm_per_V": {"r²SCAN+rVV10": -2.3, "r²SCAN": -2.2, "PBEsol": -2.5, "LDA": -2.5, "HSE06": -2.2}, "d33f_pm_per_V": {"r²SCAN+rVV10": 12.06, "r²SCAN": 11.37, "PBEsol": 14.63, "LDA": 15.27, "HSE06": 12.22}, "e31f_C_per_m2": {"r²SCAN+rVV10": -2.34, "r²SCAN": -2.18, "PBEsol": -2.69, "LDA": -2.95, "HSE06": -2.35}, "thickness_coupling_kt2_percent": {"r²SCAN+rVV10": 20.3, "r²SCAN": 18.8, "PBEsol": 23.5, "LDA": 25.6, "HSE06": 20.8}, "C33_GPa": {"r²SCAN+rVV10": 210, "r²SCAN": 213, "PBEsol": 185, "LDA": 188, "HSE06": 208}, "C11_GPa": {"r²SCAN+rVV10": 313, "r²SCAN": 312, "PBEsol": 296, "LDA": 310, "HSE06": 315}, "C12_GPa": {"r²SCAN+rVV10": 153, "r²SCAN": 149, "PBEsol": 150, "LDA": 161, "HSE06": 151}, "C13_GPa": {"r²SCAN+rVV10": 132, "r²SCAN": 129, "PBEsol": 131, "LDA": 139, "HSE06": 132}, "C44_GPa": {"r²SCAN+rVV10": 104, "r²SCAN": 104, "PBEsol": 98, "LDA": 103, "HSE06": 106}, "sound_speed_along_c_km_per_s": {"r²SCAN+rVV10": 8.82, "r²SCAN": 8.83, "PBEsol": 8.46, "LDA": 8.53, "HSE06": 8.81}, "gap_eV": {"r²SCAN+rVV10": 2.92, "r²SCAN": 2.95, "PBEsol": 2.5, "LDA": 2.42, "HSE06": 3.78}, "lattice_constants_A": {"r²SCAN+rVV10": [3.268, 4.98], "r²SCAN": [3.27, 4.998], "PBEsol": [3.275, 4.958], "LDA": [3.252, 4.903], "HSE06": [3.269, 4.979]}, "what_explains_them_in_r²SCAN+rVV10": {"c_over_a": 1.524, "mean_u": 0.397, "least_and_most_buckling_of_a_column_A": [0.28, 0.62], "volume_per_cation_site_A3": 23.03, "density_g_per_cm3": 3.388, "by_element": {"Al": {"coordination": 4.0, "bond_A": 1.907, "bader_charge_e": 2.49, "born_charge_11_33_e": [2.63, 2.74], "shift_against_N_pm_per_MV_per_cm": 0.27, "shift_against_N_pm_per_percent_of_strain": 1.08}, "Sc": {"coordination": 4.0, "bond_A": 2.08, "bader_charge_e": 1.88, "born_charge_11_33_e": [3.0, 3.32], "shift_against_N_pm_per_MV_per_cm": 0.47, "shift_against_N_pm_per_percent_of_strain": 2.29}, "N": {"coordination": 3.8, "bond_A": 1.945, "bader_charge_e": -2.29, "born_charge_11_33_e": [-2.77, -2.93]}, "O": {"coordination": 3.5, "bond_A": 1.936, "bader_charge_e": -1.64, "born_charge_11_33_e": [-2.36, -2.45], "shift_against_N_pm_per_MV_per_cm": -0.02, "shift_against_N_pm_per_percent_of_strain": 0.21}, "C": {"coordination": 3.9, "bond_A": 2.015, "bader_charge_e": -2.84, "born_charge_11_33_e": [-2.55, -3.53], "shift_against_N_pm_per_MV_per_cm": -0.12, "shift_against_N_pm_per_percent_of_strain": 0.81}}, "largest_shear_stress_that_the_held_shape_leaves_GPa": 0.7, "vacancies'_and_guest_anions'_sites": [{"what": "O", "bonded_sites": ["Al", "Al", "Sc", "Sc"]}, {"what": "C", "bonded_sites": ["Al", "Al", "Al", "Sc"]}], "effective_polar_frequency_11_33_per_cm": [612, 482], "ions'_part_of_the_permittivity_33": {"linear": 8.2, "between fields of ±1 MV/cm": 8.19}, "with_the_ions_clamped": {"e33_C_per_m2": -0.5, "C33_GPa": 361}, "ions'_part_of_e33_C_per_m2": {"linear": 3.03, "between strains of ±0.5%": 3.03}}}}, "changes": {"from": "AlN with Sc on 33.3% of the cation sites, stress-free", "the wurtzite phase's static permittivity along c": {"r²SCAN+rVV10": 0.57, "r²SCAN": 0.59, "PBEsol": 0.66, "LDA": 0.64, "HSE06": 0.55, "methods_agree_on_the_sign": "yes"}, "the wurtzite phase's e33, in C/m²": {"r²SCAN+rVV10": 0.01, "r²SCAN": 0.02, "PBEsol": 0.02, "LDA": 0.02, "HSE06": 0.01, "methods_agree_on_the_sign": "too close to tell"}, "the wurtzite phase's d33 with its plane clamped, in pm/V": {"r²SCAN+rVV10": 0.0, "r²SCAN": 0.05, "PBEsol": 0.11, "LDA": -0.02, "HSE06": 0.05, "methods_agree_on_the_sign": "too close to tell"}, "the wurtzite phase's thickness coupling kt², in %": {"r²SCAN+rVV10": -0.7, "r²SCAN": -0.5, "PBEsol": -0.5, "LDA": -0.8, "HSE06": -0.6, "methods_agree_on_the_sign": "yes"}, "the wurtzite phase's C33, in GPa": {"r²SCAN+rVV10": 1, "r²SCAN": 0, "PBEsol": 0, "LDA": 1, "HSE06": 0, "methods_agree_on_the_sign": "too close to tell"}}, "r²SCAN+rVV10_structure_of_the_wurtzite_phase": {"cell_A": [[9.804, 0.0, 0.0], [0.0, 11.32, 0.0], [0.0, 0.0, 9.96]], "fractional_positions": {"Al": "0.9985 0.0100 0.0022; 0.1663 0.2445 0.0012; 0.9980 0.1616 0.2513; 0.9888 0.0095 0.5056; 0.1543 0.2547 0.5034; 0.9955 0.1699 0.7536; 0.1633 0.4132 0.7553; 0.9909 0.6700 0.2604; 0.1555 0.9250 0.2510; 0.9910 0.4948 0.5119; 0.9946 0.6688 0.7454; 0.1601 0.9203 0.7523; 0.3322 0.1701 0.2614; 0.5074 0.4088 0.2601; 0.5113 0.2485 0.5007; 0.3394 0.4966 0.0089; 0.5036 0.7469 0.9986; 0.5129 0.9178 0.2585; 0.5145 0.7501 0.5074; 0.5043 0.9116 0.7445; 0.8326 0.2458 0.0007; 0.6696 0.1607 0.2580; 0.6754 0.9983 0.5058; 0.8331 0.2485 0.5051; 0.6746 0.1639 0.7487; 0.8309 0.4121 0.7525; 0.6603 0.4968 0.9992; 0.8367 0.9205 0.2578; 0.6770 0.5008 0.5070; 0.8289 0.7503 0.5085; 0.6726 0.6667 0.7533; 0.8389 0.9212 0.7481", "Sc": "0.1600 0.4133 0.2390; 0.9961 0.4979 0.9827; 0.1590 0.7556 0.0058; 0.1562 0.7531 0.4894; 0.3339 0.9982 0.0047; 0.5002 0.2524 0.0005; 0.3399 0.9984 0.4725; 0.3293 0.1623 0.7305; 0.5043 0.4175 0.7393; 0.3400 0.6748 0.2419; 0.3315 0.4958 0.4868; 0.3317 0.6698 0.7477; 0.6690 0.9993 0.9951; 0.8313 0.4112 0.2468; 0.8327 0.7561 0.9921; 0.6718 0.6661 0.2467", "N": "0.9952 0.0023 0.1955; 0.1633 0.2346 0.1932; 0.9958 0.1670 0.4439; 0.1447 0.4133 0.4469; 0.0007 0.0068 0.6927; 0.1470 0.2565 0.6928; 0.9991 0.1720 0.9448; 0.1809 0.4086 0.9533; 0.9933 0.5169 0.1895; 0.1499 0.7594 0.2244; 0.9811 0.6560 0.4534; 0.9973 0.4986 0.7093; 0.1504 0.7587 0.6992; 0.9990 0.6688 0.9315; 0.1526 0.9276 0.9420; 0.5032 0.2457 0.2140; 0.3311 0.1861 0.4601; 0.5204 0.4116 0.4544; 0.3317 0.9799 0.6907; 0.5164 0.2406 0.6910; 0.3245 0.1697 0.9400; 0.4976 0.4265 0.9459; 0.3474 0.4910 0.2081; 0.5107 0.7647 0.1867; 0.3463 0.6789 0.4555; 0.5257 0.9086 0.4501; 0.3175 0.4946 0.6936; 0.5169 0.7498 0.6957; 0.3383 0.6611 0.9680; 0.5010 0.9019 0.9333; 0.6735 0.0000 0.2065; 0.8334 0.2338 0.1918; 0.6728 0.1619 0.4495; 0.8329 0.4118 0.4578; 0.6716 0.9992 0.6984; 0.8341 0.2487 0.6954; 0.6761 0.1710 0.9371; 0.8161 0.4065 0.9453; 0.6554 0.4907 0.1892; 0.8445 0.7623 0.2012; 0.6716 0.6638 0.4557; 0.8388 0.9159 0.4519; 0.6842 0.5078 0.6955; 0.8327 0.7548 0.7016; 0.6588 0.6579 0.9459; 0.8485 0.9290 0.9351", "O": "0.1388 0.9310 0.4413", "C": "0.3351 0.9978 0.2304"}}, "run_times": ["one phase's search with PET-MAD, and its r²SCAN+rVV10 relaxations in our DFT code, 2 runs (96 atoms): 669 to 2,807 s each on 8 vCPUs (AMD EPYC, Intel Xeon).", "r²SCAN+rVV10 relaxations and responses to fields and strains, for 1 phase, in our DFT code (96 atoms): 623 s on 16 vCPUs (AMD EPYC).", "the phases relaxed again in r²SCAN, in our DFT code, with steps from PET-MAD (96 atoms): 136 s on 8 vCPUs (Intel Xeon).", "r²SCAN relaxations and responses to fields and strains, for 1 phase, in our DFT code (96 atoms): 479 s on 16 vCPUs (AMD EPYC).", "the phases relaxed again in PBEsol, in our DFT code, with steps from PET-MAD (96 atoms): 63 s on 8 vCPUs (Intel Xeon).", "PBEsol relaxations and responses to fields and strains, for 1 phase, in our DFT code (96 atoms): 305 s on 16 vCPUs (AMD EPYC).", "the phases relaxed again in LDA, in our DFT code, with steps from PET-MAD (96 atoms): 63 s on 8 vCPUs (Intel Xeon).", "LDA relaxations and responses to fields and strains, for 1 phase, in our DFT code (96 atoms): 400 s on 16 vCPUs (AMD EPYC).", "HSE06 relaxations and responses to fields and strains, for 1 phase, in our DFT code (96 atoms): 138 s on one H100."]}